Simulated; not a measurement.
{"formula": "PbAs2O6", "space_group": "P-31m", "property": "point defect", "of": {"defect": "F on O's site"}, "method": {"name": "HSE06 supercell at one k-point, with the atoms held where r²SCAN left them after a search in PBEsol, and corrected for its size", "program": "VASP 6.6.1, with our DFT code for the band gap and the permittivities, and pydefect 0.10.1 for the correction"}, "notes": ["Charges from +1 to −1 were calculated, in a supercell of 72 atoms whose images lie 9.8 Å apart. There, at one mean-value k-point, away from Γ, VASP relaxed ten defect structures with PBEsol, and then, with r²SCAN, the best at each charge that the defect held. A relaxation stops, often at its first step in the second functional, once it is predicted to gain under 4 meV more in the first or 8 meV in the second, and that gain is counted. One that runs out of steps may have up to 50 meV left. The size correction (after Kumagai and Oba) uses a static permittivity of 15 to 26 by axis.", "Only the nearest neighbours are listed, so longer bonds may be left out.", "In such a compound of Pb, HSE06's gap may be too wide as well as too narrow, and the levels' depths err with it.", "The remaining notes are on the crystal's structure and ground state.", "The gap in r²SCAN is typically 20 to 30% too narrow, by our tests.", "With spin–orbit coupling a gap in r²SCAN is usually too narrow, so it needn't be nearer the real one than the gap without."], "structure": {"cell": {"a": 4.889, "c": 5.528}, "sites": [["Pb", "1a", 0, 0, 0], ["As", "2d", "1/3", "2/3", 0.5], ["O", "6k", 0.3841, 0, 0.3127]], "relaxed_in": "r²SCAN", "starting_structure": "a calculated one from the Materials Project"}, "values": {"host_band_gap_eV": 3.86, "stable_charges": [1, -1], "transition_levels": [{"charges": "+1/-1", "above_valence_band_eV": 2.84, "below_conduction_band_eV": 1.02}]}, "ground_state": {"method": "r²SCAN", "program": "our DFT code", "energy_above_hull_meV_per_atom": 0, "magnetic_order": "none"}, "notes_on_the_results": {"notes": ["VASP then ran HSE06 on three of the defect's structures and on the perfect cell, with the atoms held. Those are the states that were stable in r²SCAN or might become so, and the hybrid hasn't tested any other charge. The valence-band top is the perfect cell's highest level, moved by r²SCAN's step from its k-point to the true top, and the gap of 3.9 eV is HSE06's by our DFT code. These values leave out spin–orbit coupling, which narrows the ground state's gap by 0.17 eV.", "As the Fermi level rises through the gap, the defect's charge goes from +1 to −1. (+1/−1) lies 2.84 eV above the valence-band top and 1.02 eV below the conduction-band bottom. It takes more than one electron at once (negative U), and there the charge 0 lies 0.31 eV higher.", "Counting from the valence-band top, the study from r²SCAN's energies, in the same gap, has (+1/−1) at 2.77 eV.", "At a charge of +1, it has 2 As at 2.04 Å, 1 O at 2.37 Å and 1 Pb at 2.62 Å, where O had 2 As at 1.84 Å, 1 O at 2.36 Å and 1 Pb at 2.55 Å. At a charge of −1, it has 2 As at 1.92 to 2.46 Å and 1 Pb at 2.46 Å, where O had 2 As at 1.84 Å and 1 Pb at 2.55 Å, and lies 0.6 Å off the site."], "on_the_method": {"known_error": "Twenty donors' levels were 0.13 eV from measured ones on average, but the eight deeper than 0.1 eV were 0.3 off and the worst 1.2."}}, "run_times": {"this_property": ["Our DFT code, r²SCAN single point (9 atoms, 81 k-points): 6 s on 4 vCPUs (Intel Xeon).", "Our DFT code, HSE06 single point with band energies (9 atoms, 4×4×4 k-mesh, bands at 1 k-point): 9 s on 16 vCPUs (Intel Xeon).", "Our DFT code, r²SCAN single point with band energies (9 atoms, 6×6×6 k-mesh, bands at 4 k-points): 6 s on 4 vCPUs (Intel Xeon).", "Our DFT code, r²SCAN DFPT Γ-point phonons, permittivity and Born charges with their ground state (9 atoms, 81 k-points, further k-points of its own for the field's response): 8 s on 16 vCPUs (AMD EPYC).", "pydefect, finite-size charge corrections, 11 runs: 3 to 4 s each on 4 vCPUs, summing to 36 s.", "Its runs, timed or not, include those on the perfect crystal, and the semilocal search for the defect's structures."]}}